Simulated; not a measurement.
{"guest": "Ta", "face": "Cu(100)", "about": "Ta in place of Cu, from the face inwards. That bears on whether it gathers at the face of a growing film of Cu, or is buried in it.", "method": "Plane-wave PAW DFT in VASP 6.6.1, with its usual datasets at 450 eV. rev-vdW-DF2 made the structures, from the proposals of the learned potential PET-MAD. RPBE, BEEF-vdW and r²SCAN+rVV10 are single points on those, with all lengths scaled to each one's own lattice. The face is an ideal one, in a small cell with no other defect, and energies are electronic unless they say otherwise. The slab is Cu63, 10.8 Å thick with its lowest 18 atoms held, in a cell of 0.59 nm² by 24.3 Å. Its k-mesh is 3×3 for structures and 7×7 for energies, which are extrapolated from a Gaussian smearing of 0.2 eV, and have a dipole correction. The slab's runs have no spin, and each state was tested for a magnet from one start in rev-vdW-DF2. Against rev-vdW-DF2's, lengths are +2.0% in RPBE, +1.6% in BEEF-vdW, -1.0% in r²SCAN+rVV10. The guest is counted from solid Ta, and the atom that it replaces from solid Cu.", "search": "One Cu atom was replaced in each of 4 of its planes. At each site, PET-MAD relaxed 32 starts up to 1.5 Å off the site, and DFT the lowest one or two that stayed within 2.4 Å of it and left the other atoms on theirs. Any structure in which whole planes of the film had slid was set aside, even if lower, since these values are for the unfaulted film. The guest may be lower between the atoms, on top of the face, or where a neighbour has filled the site, none of which is sought here, and nor is any barrier.", "known_errors": ["Our check against measurements, mostly quoted ones, had only lone atoms in pure metals, with no halogen and only two on a lattice site. It added the interstitials' zero-point energies. For the deepest H's energy against the enthalpy of solution in the bulk, in 14 cases (H), rev-vdW-DF2 was off by a mean 0.11 eV (24% of their mean size), and by 21% in the changes between them, which met our mark. The first figure is 42% in RPBE, 52% in BEEF-vdW and 23% in r²SCAN+rVV10. For the face's state against the deepest, beside the enthalpy of segregation, in 15 cases (C, S, Si and H), rev-vdW-DF2 was off by a mean 0.29 eV (23% of their mean size), and by 56% in the changes between them, which missed our mark. The first figure is 25% in RPBE, 25% in BEEF-vdW and 30% in r²SCAN+rVV10. Those on a lattice site were off by 0.70 eV (50%) and 0.75 eV (79%), against measurements that we had marked beforehand as weak.", "In random samples, the differences between a case's states and tops moved by a mean 0.01 eV (1% of their mean size) and at most 0.10 eV, in 174 cases, with two more k-points each way in rev-vdW-DF2. Lone atoms' formation energies then moved by a mean 0.01 eV (1% of their mean size) and at most 0.14 eV, in 171 cases. The Bader charges' grid wasn't tested.", "Our DFT code, a second code with its own datasets, differed on the energies between states and tops by a mean 0.02 eV (1% of their mean size) and at most 0.14 eV, in 122 cases, and in r²SCAN+rVV10 by a mean 0.02 eV (1% of their mean size) and at most 0.15 eV, in 122 cases. It didn't repeat the formation energies.", "On lattice sites, a larger slab moved those differences in rev-vdW-DF2 by a mean 0.11 eV (13% of their mean size) and at most 0.53 eV, in 18 cases, and the formation energies by a mean 0.09 eV (5% of their mean size) and at most 0.59 eV, in 20 cases.", "Between the atoms, a larger slab moved those differences in rev-vdW-DF2 by a mean 0.08 eV (4% of their mean size) and at most 0.37 eV, in 9 cases, and the formation energies by a mean 0.05 eV (4% of their mean size) and at most 0.20 eV, in 9 cases.", "With three times the starts, on the same potential, 1 of 119 states and 1 of 15 tops were new or over 0.05 eV lower."], "sites": [{"site_under_the_outermost_atoms_Å": 0.0, "the_guest_lies": "in the site", "formation_energy_eV": {"rev-vdW-DF2": 2.03, "RPBE": 2.11, "BEEF-vdW": 2.26, "r²SCAN+rVV10": 2.08, "range": "0.23 eV, 11% of their mean size", "signs": "agree"}, "energy_over_that_at_5.4_Å_eV": {"rev-vdW-DF2": 0.95, "RPBE": 1.04, "BEEF-vdW": 1.1, "r²SCAN+rVV10": 0.86, "range": "0.24 eV, 24% of their mean size", "signs": "agree"}, "in_rev-vdW-DF2": {"move_off_the_site_Å": 0.13, "height_over_the_clean_face's_outermost_atoms_Å": 0.13, "nearest_neighbours_Å": {"Cu": [2.59, 2.59, 2.59, 2.59, 2.61, 2.61, 2.61, 2.61]}, "bader_charge_e": 0.87, "largest_move_of_a_film_atom_Å": 0.07, "it_and_its_neighbours_Å": "Ta 0.00 0.00 0.13; Cu 2.59 0.01 0.05; Cu 0.01 -2.59 0.05; Cu 0.01 2.59 0.05; Cu -2.59 0.01 0.05; Cu -1.28 -1.28 -1.75; Cu 1.29 -1.28 -1.75; Cu -1.28 1.29 -1.75; Cu 1.29 1.29 -1.74"}}, {"site_under_the_outermost_atoms_Å": 1.8, "the_guest_lies": "in the site", "formation_energy_eV": {"rev-vdW-DF2": 1.01, "RPBE": 1.0, "BEEF-vdW": 1.12, "r²SCAN+rVV10": 1.13, "range": "0.13 eV, 12% of their mean size", "signs": "agree"}, "energy_over_that_at_5.4_Å_eV": {"rev-vdW-DF2": -0.07, "RPBE": -0.07, "BEEF-vdW": -0.05, "r²SCAN+rVV10": -0.09, "range": "0.04 eV, of values near zero", "signs": "agree"}, "in_rev-vdW-DF2": {"move_off_the_site_Å": 0.12, "height_over_the_clean_face's_outermost_atoms_Å": -1.63, "nearest_neighbours_Å": {"Cu": [2.58, 2.58, 2.58, 2.58, 2.58, 2.58, 2.58, 2.58, 2.64, 2.64, 2.64, 2.64]}, "bader_charge_e": 1.03, "largest_move_of_a_film_atom_Å": 0.17, "it_and_its_neighbours_Å": "Ta 0.00 0.00 -1.63; Cu -1.30 -1.30 0.17; Cu 1.30 -1.30 0.17; Cu 1.30 1.30 0.17; Cu -1.30 1.30 0.17; Cu 0.00 -2.58 -1.69; Cu 2.58 0.00 -1.69; Cu 0.00 2.58 -1.69; Cu -2.58 0.00 -1.69; Cu 1.30 -1.30 -3.53; Cu -1.30 -1.30 -3.53; Cu 1.30 1.30 -3.53; Cu -1.30 1.30 -3.53"}}, {"site_under_the_outermost_atoms_Å": 3.6, "the_guest_lies": "in the site", "formation_energy_eV": {"rev-vdW-DF2": 1.19, "RPBE": 1.17, "BEEF-vdW": 1.26, "r²SCAN+rVV10": 1.33, "range": "0.16 eV, 13% of their mean size", "signs": "agree"}, "energy_over_that_at_5.4_Å_eV": {"rev-vdW-DF2": 0.11, "RPBE": 0.1, "BEEF-vdW": 0.09, "r²SCAN+rVV10": 0.11, "range": "0.02 eV, 20% of their mean size", "signs": "agree"}, "in_rev-vdW-DF2": {"move_off_the_site_Å": 0.04, "height_over_the_clean_face's_outermost_atoms_Å": -3.51, "nearest_neighbours_Å": {"Cu": [2.59, 2.59, 2.59, 2.59, 2.6, 2.61, 2.61, 2.61, 2.65, 2.65, 2.65, 2.65]}, "bader_charge_e": 1.02, "largest_move_of_a_film_atom_Å": 0.16, "it_and_its_neighbours_Å": "Ta 0.00 0.00 -3.51; Cu -2.58 0.00 -3.47; Cu 0.00 -2.58 -3.47; Cu 0.00 2.59 -3.47; Cu 2.59 0.00 -3.47; Cu 1.30 1.30 -5.35; Cu 1.30 -1.31 -5.35; Cu -1.31 1.30 -5.35; Cu -1.31 -1.31 -5.35; Cu 1.30 1.30 -1.61; Cu -1.30 -1.30 -1.61; Cu 1.30 -1.30 -1.61; Cu -1.30 1.30 -1.61"}}, {"site_under_the_outermost_atoms_Å": 5.4, "the_guest_lies": "in the site", "formation_energy_eV": {"rev-vdW-DF2": 1.08, "RPBE": 1.07, "BEEF-vdW": 1.16, "r²SCAN+rVV10": 1.22, "range": "0.15 eV, 13% of their mean size", "signs": "agree"}, "in_rev-vdW-DF2": {"move_off_the_site_Å": 0.07, "height_over_the_clean_face's_outermost_atoms_Å": -5.29, "nearest_neighbours_Å": {"Cu": [2.58, 2.58, 2.58, 2.58, 2.62, 2.62, 2.62, 2.62, 2.62, 2.62, 2.62, 2.62]}, "bader_charge_e": 1.01, "largest_move_of_a_film_atom_Å": 0.17, "it_and_its_neighbours_Å": "Ta 0.00 0.00 -5.29; Cu 2.58 0.00 -5.30; Cu 0.00 2.58 -5.30; Cu 0.00 -2.58 -5.30; Cu -2.58 0.00 -5.30; Cu 1.30 -1.30 -3.43; Cu -1.30 -1.30 -3.43; Cu 1.30 1.30 -3.43; Cu -1.30 1.30 -3.43; Cu -1.30 1.30 -7.16; Cu -1.30 -1.30 -7.16; Cu 1.30 -1.30 -7.16; Cu 1.30 1.30 -7.16"}}], "run_times": ["rev-vdW-DF2 single points on a crystal at several volumes in VASP, 2 runs (1 atoms): 398 to 406 s each on 16 vCPUs (AMD EPYC).", "RPBE single points on a crystal at several volumes in VASP, 2 runs (1 atoms): 24 to 25 s each on 16 vCPUs (AMD EPYC).", "BEEF-vdW single points on a crystal at several volumes in VASP, 2 runs (1 atoms): 333 to 386 s each on 16 vCPUs (AMD EPYC).", "r²SCAN+rVV10 single points on a crystal at several volumes in VASP, 2 runs (1 atoms): 81 to 97 s each on 16 vCPUs (AMD EPYC).", "a search with the learned potential PET-MAD, 5 runs (63 atoms): 60 to 94 s each on 16 vCPUs (AMD EPYC).", "rev-vdW-DF2 relaxation of a slab in VASP, with the learned potential PET-MAD choosing the steps, 7 runs (63 atoms): 508 to 1,018 s each on 16 vCPUs (AMD EPYC, Intel Xeon).", "rev-vdW-DF2 single point on a slab in VASP, with Bader's charges by critic2, 6 runs (63 atoms): 646 to 1,762 s each on 16 vCPUs (AMD EPYC, Intel Xeon).", "RPBE, BEEF-vdW and r²SCAN+rVV10 single points on a slab in VASP, 5 runs (63 atoms): 5,183 to 10,090 s each on 16 vCPUs (AMD EPYC, Intel Xeon).", "rev-vdW-DF2 test for spin in VASP, 5 runs (63 atoms): 1,448 to 3,175 s each on 16 vCPUs (AMD EPYC, Intel Xeon)."]}